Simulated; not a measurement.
{"conductor": "Ru (hcp)", "boundary": "(10-14)[1-210] symmetric tilt boundary", "disorientation_deg": 49, "series": ["The resistance of grain boundaries in Ru (hcp): symmetric tilt about [1-210]", "The resistance of grain boundaries in Ru (hcp): twins by 180° about the boundary's normal", "The resistance of the (10-14)[1-210] symmetric tilt boundary in hcp conductors"], "method": "Landauer transmission at zero bias between two semi-infinite perfect crystals, from plane-wave PAW DFT in our DFT code, in r²SCAN, PBEsol and LAK (the meta-GGA of Lebeda, Aschebrock and Kümmel), all on one structure. The junction's potential comes from a slab of 100 atoms, with about 15 Å or more of each crystal, k-points that span 38 Å or more, a Gaussian smearing of 0.1 eV and no search for lower electronic states. The program then solved that slab again with Fermi–Dirac occupations at 300 K, on k-points that it chose for an error of 1% in the resistance (114 inequivalent ones in r²SCAN, where the table of runs counts the first run's). Each crystal's potential comes from a bulk run of its own. The plane waves fade out smoothly around 450 eV in r²SCAN, 360 eV in PBEsol and 570 eV in LAK. The conductance per area, G, is averaged over the electrons' energies at 300 K, with the atoms at rest, and is summed over 484 inequivalent k-points in r²SCAN, which the program refined. With G₁ and G₂ the perfect crystals' ballistic conductances, the specific resistance is 1/G − (1/G₁ + 1/G₂)/2, a formula that takes the arriving electrons' directions to be randomised. 1 fΩ m² is 10⁻¹⁵ Ω m².", "structure_found_by": "The clean boundary is flat, ordered and at 0 K. 996 trials on interatomic potentials, ranked by the learned potential PET-MAD, proposed its forms. r²SCAN relaxed the best in a periodic bicrystal, whose boundaries are about 13 Å apart, and this is the lowest that ended soundly, or the simplest that ties with it. It was then set between two perfect crystals at r²SCAN's lattice, which were held at the offset of that bicrystal's grains, and r²SCAN relaxed the 19 Å between them again, in a slab with about 7 Å or more of each.", "tests": "On 15 ordered grain boundaries in 11 conductors, 25 Å of each crystal in the slab changed the resistance by at most 0.5%. Relaxing a region about 10 Å thicker around each of those boundaries changed its resistance by at most 2%. As a second code, SIESTA with TBtrans repeated 200 of our smaller ordered boundaries in PBEsol, on the same structures and by the same formula. Of those, 95 had a guest, and 183 were drawn at random. It gave no result on 2 more. Our DFT code's whole resistance differed from SIESTA's by a median 1.3%, and by at most 20%.", "lab_check": "This method missed its lab check. As a share of what measured polycrystals show for each boundary crossed, which is itself uncertain by up to twofold, the median resistance of clean coincidence boundaries was about 90% in Al, 20% in Cu and 20% in Ni. Against less certain measurements it was about 50% in Au and 80% in Mo. Aluminium's coherent twin resisted 9 times as much as in its one measurement, in each of two programs. Earlier studies by this method missed too, as real boundaries in bulk metals resisted more than the calculated ones.", "doubts": ["Some of these results are doubtful; see the notes after them."], "results": {"r²SCAN": {"specific_resistance_fOhm_m2": 0.507, "conductance_per_fOhm_m2": 0.928, "perfect_crystal's_ballistic_conductance_per_fOhm_m2": 1.75, "percent_of_channels_reflected": 47.0, "program's_estimate_of_the_k_sum's_error_in_the_conductance_percent": 0.8}, "PBEsol": {"specific_resistance_fOhm_m2": 0.508, "conductance_per_fOhm_m2": 0.924, "perfect_crystal's_ballistic_conductance_per_fOhm_m2": 1.74, "percent_of_channels_reflected": 46.9, "program's_estimate_of_the_k_sum's_error_in_the_conductance_percent": 0.8}, "LAK": {"specific_resistance_fOhm_m2": 0.509, "conductance_per_fOhm_m2": 0.9276, "perfect_crystal's_ballistic_conductance_per_fOhm_m2": 1.76, "percent_of_channels_reflected": 47.3, "program's_estimate_of_the_k_sum's_error_in_the_conductance_percent": 0.8}}, "range_across_methods_as_percent_of_their_mean": 0.5, "resistivity_that_one_such_boundary_across_a_line_every_10_nm_would_add_uOhm_cm": {"r²SCAN": 5.07, "PBEsol": 5.08, "LAK": 5.09}, "copper_calculated_likewise": {"boundary": "Σ5 (210)[001] symmetric tilt boundary", "specific_resistance_fOhm_m2": {"r²SCAN": 0.142, "PBEsol": 0.14, "LAK": 0.146}, "this_boundary's_over_that": {"r²SCAN": 3.6, "PBEsol": 3.6, "LAK": 3.5}}, "the_boundary": {"about": "In r²SCAN, for the clean boundary in the periodic bicrystal. A bond joins atoms within 3.24 Å. An atom is disturbed if its neighbours lie, as a root mean square, over a tenth of the shortest bond from their places in either grain.", "lattice_constants_A": [2.704, 2.704, 4.262], "energy_J_m2": 1.865, "excess_volume_A3_per_A2": 0.28, "repeat's_area_A2": 27.8, "the_boundary's_plane_is": "a mirror", "disturbed_atoms_per_nm2": 28.7, "net_bonds_missing_per_nm2": 14.4, "shortest_distances_A": {"bicrystal": {"Ru–Ru": 2.36}, "bulk": {"Ru–Ru": 2.64}}}, "its_electrons": {"method": "r²SCAN", "percent_reflected_at_0.15_eV_below_the_Fermi_level_at_it_and_0.15_eV_above": [47, 47, 48], "least_and_most_Bader_charge_e": {"between_the_crystals": {"Ru": [-0.06, 0.02]}, "in_the_lower_crystal": {"Ru": 0.0}}}, "structure": {"repeat_in_the_plane_A": [[2.7041, 0.0, 0.0], [0.0, 10.2914, 0.0]], "lower_crystal": {"fills_the_heights_below_A": 3.535, "vectors_A": [[-2.7041, 0.0, 0.0], [0.0, -10.2914, 0.0], [1.3521, 2.1315, 0.9699]], "atoms_A": [["Ru", -1.352, 2.034, 3.858], ["Ru", 0.0, 1.862, 6.121]]}, "atoms_between_A": [["Ru", 1.352, 2.029, 3.868], ["Ru", 0.0, 7.89, 4.177], ["Ru", 0.0, 4.153, 4.826], ["Ru", 1.352, 10.014, 5.162], ["Ru", 1.352, 6.284, 5.792], ["Ru", 0.0, 1.842, 6.151], ["Ru", 0.0, 8.428, 6.76], ["Ru", 1.352, 3.947, 7.075], ["Ru", 1.352, 0.261, 7.774], ["Ru", 0.0, 6.138, 8.033], ["Ru", 0.0, 2.363, 8.78], ["Ru", 1.352, 8.261, 9.013], ["Ru", 1.352, 4.532, 9.565], ["Ru", 0.0, 0.083, 10.09], ["Ru", 0.0, 6.692, 10.621], ["Ru", 1.352, 2.214, 11.103], ["Ru", 1.352, 8.802, 11.628], ["Ru", 0.0, 4.361, 11.709], ["Ru", 1.352, 6.411, 12.889], ["Ru", 0.0, 0.558, 12.889], ["Ru", 0.0, 4.361, 14.069], ["Ru", 1.352, 8.802, 14.149], ["Ru", 1.352, 2.214, 14.675], ["Ru", 0.0, 6.692, 15.157], ["Ru", 0.0, 0.083, 15.687], ["Ru", 1.352, 4.532, 16.213], ["Ru", 1.352, 8.261, 16.764], ["Ru", 0.0, 2.363, 16.998], ["Ru", 0.0, 6.138, 17.744], ["Ru", 1.352, 0.261, 18.004], ["Ru", 1.352, 3.947, 18.703], ["Ru", 0.0, 8.428, 19.017], ["Ru", 0.0, 1.842, 19.627], ["Ru", 1.352, 6.284, 19.986], ["Ru", 1.352, 10.014, 20.615], ["Ru", 0.0, 4.153, 20.951], ["Ru", 0.0, 7.89, 21.601], ["Ru", 1.352, 2.029, 21.91]], "upper_crystal": {"fills_the_heights_above_A": 22.243, "vectors_A": [[2.7041, 0.0, 0.0], [0.0, 10.2914, 0.0], [-1.3521, -2.1315, 0.9699]], "atoms_A": [["Ru", 1.352, 8.257, 16.747], ["Ru", 0.0, 8.429, 19.01]]}}, "notes_on_the_results": {"doubts": ["In the transmission's longer slab r²SCAN leaves a force of 0.14 eV/Å on a relaxed atom."]}, "run_times": ["r²SCAN relaxation between two leads, in our DFT code (66 atoms): 11 s on one H200.", "r²SCAN transmission in our DFT code (100 atoms): 155 s on one H200.", "PBEsol transmission in our DFT code (100 atoms): 117 s on one H200.", "LAK transmission in our DFT code (100 atoms): 178 s on one H200."]}